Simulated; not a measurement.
{"formula": "Lu2Au", "space_group": "Pnma", "property": "Bader charges", "method": {"name": "r²SCAN, with Bader's analysis of the density", "program": "our DFT code", "known_error": "In our tests on over 100 crystals, our DFT code's and VASP's mean charges of an element differed by 0.01 e in the median, and by about 0.3 e at most, in perchlorates, where our DFT code's match a calculation with all the electrons."}, "notes": ["A Bader charge is not an oxidation state: in a salt it's usually smaller, and in an alloy it also counts how the atoms share the space.", "Our own script averages the atoms' charges, and gives any maximum of the density on a bond between two like atoms of a non-metal or metalloid to those atoms.", "Electrons between the atoms, as in an electride, count as an atom's unless the density has a maximum there.", "The values leave out spin–orbit coupling."], "structure": {"cell": {"a": 6.925, "b": 4.835, "c": 8.674}, "sites": [["Lu", "4c", 0.0153, 0.25, 0.1779], ["Lu", "4c", 0.1483, 0.25, 0.5784], ["Au", "4c", 0.2429, 0.25, 0.9007]], "relaxed_in": "r²SCAN", "starting_structure": "a calculated one from the Materials Project"}, "values": {"mean_charges_e": {"Lu": 1.42, "Au": -2.85}, "mean_basin_volumes_Å3": {"Lu": 17.5, "Au": 37.6}}, "ground_state": {"method": "r²SCAN", "program": "our DFT code", "energy_above_hull_meV_per_atom": 0, "magnetic_order": "none"}, "run_times": {"this_property": ["Our DFT code, r²SCAN single point with Bader charges (12 atoms, 280 k-points): 84 s on 4 vCPUs (AMD EPYC)."]}}